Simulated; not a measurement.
{"title": "On bare Cu₂O(111), SOCl₂ hands one Cl to one Cu atom, while the rest of it bonds to an O atom", "sort": "barrier of a ligand's transfer to an oxide", "process": "A model of a step in thermal atomic layer etching. Materials and reagents are varied systematically, so this pair needn't be a known or workable etch.", "equation": "O* + SOCl₂ → O–SOCl* + Cl*", "notation": "A star marks what is bound to the surface. Each gas is the one written molecule, though some would condense or form dimers, as those of Al and Ga do strongly.", "surface": "bare Cu₂O(111). The reacting atom is one of the top Cu atoms, chosen for its low coordination. It starts with 1 O as neighbours. Only paths that hand the ligand to that atom were searched.", "series": [{"series": "On oxides, SOCl₂ hands one Cl to a metal atom, while the rest of it bonds to an O atom", "what_changes": "the surface", "here": "bare Cu₂O(111)"}, {"series": "On bare Cu₂O(111), a reagent hands one Cl to one Cu atom, while the rest of it bonds to an O atom", "what_changes": "the reagent", "here": "SOCl₂"}], "method": {"slab": "The slab was cut from the bulk crystal, with 4 trilayers, of which the lowest 2 are held. Its back is bare and relaxed. A search with a learned potential then led to a lower form of its top, which DFT confirmed and relaxed. For this record DFT relaxed all but the 48 held atoms of the slab's 96 (Cu₆₄O₃₂), in a periodic cell of 11.96 by 11.96 Å at 120° (1.24 nm²) that is 27.5 Å high.", "dft": "Plane-wave PAW DFT, with a cutoff of 540 eV (around which the plane waves fade out), the Γ point alone, Gaussian smearing of 0.02 eV and a dipole correction. Each gas is one molecule in a box, at the same cutoff. Structures were converged on r²SCAN+rVV10's own forces, to 0.03 eV/Å unless a doubt says otherwise, by our optimiser, in which a learned potential only chooses the next point. Each energy is then a single point with a search for lower electronic states, magnetic ones included. The values in HSE06-D3(BJ), rev-vdW-DF2 and RPBE are such single points on r²SCAN+rVV10's structures, and not those methods' own minima or saddles. RPBE has no dispersion term, so can put a state that dispersion binds, as it does a large adsorbed molecule, far too high.", "search": "Paths were searched with the potential PET-MAD (PET-MAD-S 1.6, learned from r²SCAN without spin), with D3(BJ) added. From 16 choices of reacting atoms it relaxed 216 poses with the bonds half made, tried to climb from 35 of them to saddles, and drove the bonds from 20 other starts, and found 10 paths, repeats included. The choices were of these sorts: S goes to a bridging O that isn't bonded to that Cu atom; S goes to a bridging O of the same Cu atom. 3 of the lowest paths were then tried in DFT. The record gives one that runs downhill from the gas if there is one, and otherwise the lowest, preferring those without side reactions. Each saddle has a negative curvature in DFT, and was followed down on both sides. A lower path, or another reaction altogether, may exist. Any barrier between the gas and the path's start wasn't searched for in DFT.", "zero_point_terms": "They are harmonic, from the vibrations of 11 atoms at and around the reacting bonds, with all the others held.", "warnings": "The optimiser's points go through the program's interface for dynamics, which can warn of a trajectory's energy whenever the search jumps to an unrelated structure. A real change of electronic state at a given structure shows against its single point, and is then listed as a doubt."}, "known_errors": ["This sort of step hasn't been checked against measurements on surfaces.", "A search with twice the effort and another seed led DFT to a highest saddle or a product over 0.1 eV lower in 8 of 28 repeated cases (by up to 1.19 eV), and to another sort of outcome in 3. On bare oxides alone, it found a lower one in 4 of 7. A finer k-mesh changed 14 cases' energies by 0.003 eV on average (0.4% of their mean size), and by at most 0.01.", "Molecules and crystals passed our check of the changes between like cases, against measured or tabulated enthalpies, which include the vibrations that these energies lack. r²SCAN+rVV10's mean errors, with their shares of the enthalpies' mean size, were 0.17 eV (5%) for 19 sublimations of halides, 0.10 eV (9%) for 13 gaseous dimers and adducts, 0.31 eV (33%) for 9 gas reactions that each exchange two to four F for Cl (half of it from InF₃ alone) and 0.33 eV (35%) for 4 reactions that form gaseous acetylacetonates. In the first two groups its values mostly lie above the enthalpies. On r²SCAN+rVV10's structures the four shares were 4, 8, 50 and 52% in HSE06-D3(BJ); 11, 10, 39 and 46% in rev-vdW-DF2; 43, 42, 41 and 53% in RPBE; 4, 5, 35 and 24% in ωB97M-V.", "Energies are electronic ones, extrapolated to no smearing, with no zero-point, thermal or entropy terms and no spin–orbit coupling. They hold for this slab and coverage, and the slab's size wasn't varied for this case.", "Products in which the halogen has also taken the site of one of the surface's O weren't sought, so the series leave out the few that turned up. "], "doubts": ["This is the stoichiometric face, whose singly bonded Cu atoms move easily. A face without them may be more stable, and wasn't tried.", "Some of these results are doubtful; see the notes after them."], "reacting_bonds": {"site_and_mechanism": "S goes to a bridging O that isn't bonded to that Cu atom", "bonds_to_form": ["Cl100–Cu80", "S97–O93"], "bonds_to_break": ["S97–Cl100"]}, "outcome": "One saddle was found on the path.", "values": [{"quantity": "barrier, for a later part of the step"}, {"quantity": "saddle's energy from the gas, for a later part of the step"}, {"quantity": "reverse barrier, for a part of the step"}, {"quantity": "adsorption energy", "definition": "The energy of the adsorbed complex less that of the reactants apart. It's negative where the gas binds, before it reacts. Only places near the reacting sites were searched.", "eV": {"r²SCAN+rVV10": -1.11, "HSE06-D3(BJ)": -1.04, "rev-vdW-DF2": -0.83, "RPBE": 0.03}, "agreement": "The slab's 3 methods with dispersion agree on the sign, and span 0.28 eV, or 25% of r²SCAN+rVV10's value.", "zero_point_term_to_add_eV": {"r²SCAN+rVV10": 0.02}}, {"quantity": "reaction energy", "definition": "The energy of the path's end less that of the reactants apart. It's negative where the step releases energy. The product is the minimum in which this path ends, and may not be the lowest.", "eV": {"r²SCAN+rVV10": -2.94, "HSE06-D3(BJ)": -2.74, "rev-vdW-DF2": -2.42, "RPBE": -1.46}, "agreement": "The slab's 3 methods with dispersion agree on the sign, and span 0.52 eV, or 18% of r²SCAN+rVV10's value. RPBE, without dispersion, has the same sign as r²SCAN+rVV10.", "zero_point_term_to_add_eV": {"r²SCAN+rVV10": 0.02}}], "notes": ["No rate is given, since the barrier or the vibrations that were calculated don't support one."], "states": {"about": "All of these are r²SCAN+rVV10's, unless a key names another method. An atom's number is its place in the cell, and a bonded neighbour is any atom within about 1.3 times the sum of the covalent radii, which at a saddle can be a mere contact. Energies count from the surface before the step, with any arriving gas far away. An imaginary wavenumber is from DFT's curvature along a direction that the optimiser's model gave, so its size is a lower limit. Atoms' moments are Hirshfeld's. A slab's gap and edges are those of the whole thin slab at its k-points, surface states and underside included, so they aren't the material's own. Where a molecule has no bound empty level, its LUMO is a state of its box. The dipole is the whole cell's, and is positive where its positive end is on top.", "in_order": [{"state": "the surface before the step", "is": "a minimum", "bonded_neighbours_Å": {"Cu80": "O72 1.89, Cu81 2.40, Cu87 2.43, Cu61 2.48, Cu90 2.52", "O93": "Cu81 1.80, Cu85 1.80, Cu90 1.81"}, "bader_charges_e": {"Cu80": 0.33, "O93": -1.07}, "gap_eV": {"r²SCAN+rVV10": 0.86, "HSE06-D3(BJ)": 2.01}, "band_edges_from_the_vacuum_eV": {"r²SCAN+rVV10": {"highest_filled": -5.03, "lowest_empty": -4.17}, "HSE06-D3(BJ)": {"highest_filled": -5.62, "lowest_empty": -3.61}}, "dipole_e_Å": 0.13}, {"state": "the arriving gas", "is": "a molecule of SOCl₂", "lengths_Å": {"S97–Cl100": 2.09}, "bonded_neighbours_Å": {"S97": "O98 1.44, Cl99 2.09, Cl100 2.09", "Cl100": "S97 2.09"}, "bader_charges_e": {"S97": 1.76, "Cl100": -0.27}, "homo_lumo_gap_eV": {"r²SCAN+rVV10": 4.44, "HSE06-D3(BJ)": 5.38}}, {"state": "the adsorbed complex", "is": "a minimum off the path, the lowest that was found with the gas whole, which may lie at another site", "energy_eV": -1.11, "lengths_Å": {"S97–Cl100": 2.14, "S97–Cu80": 2.13, "Cl100–Cu92": 3.17}, "bonded_neighbours_Å": {"Cu80": "O72 1.90, S97 2.13, Cu90 2.58, Cu81 2.59, Cu87 2.59, Cu61 2.72", "Cu92": "O95 1.80, O76 1.85, Cu78 2.38, Cu56 2.75", "S97": "O98 1.44, Cl99 2.11, Cl100 2.14, Cu80 2.13", "Cl100": "S97 2.14"}, "bader_charges_e": {"Cu80": 0.46, "Cu92": 0.66, "S97": 1.59, "Cl100": -0.28, "sum over the atoms from the gas": -0.17}, "gap_eV": {"r²SCAN+rVV10": 0.7, "HSE06-D3(BJ)": 1.54}, "dipole_e_Å": -0.02, "other_bonds_since_the_reactants": "Cu80–S97 formed"}, {"state": "the path's start", "is": "a minimum", "energy_eV": -2.3, "lengths_Å": {"Cl100–Cu80": 2.08, "S97–O93": 3.15, "S97–Cl100": 5.1}, "bonded_neighbours_Å": {"Cu80": "O72 1.85, Cl100 2.08, Cu90 2.70, Cu88 2.82", "O93": "Cu85 1.79, Cu81 1.79, Cu90 1.81", "S97": "O98 1.53, Cl99 2.05", "Cl100": "Cu80 2.08"}, "bader_charges_e": {"Cu80": 0.54, "O93": -1.07, "S97": 1.17, "Cl100": -0.58, "sum over the atoms from the gas": -0.88}, "moments_muB": {"cell": 0.0, "Cu80": -0.07}, "gap_eV": {"r²SCAN+rVV10": 0.11, "HSE06-D3(BJ)": 0.53}, "dipole_e_Å": -0.22, "other_bonds_since_the_reactants": "Cu77–O98 and Cu80–Cu88 formed, and Cu77–Cu91, Cu80–Cu81 and Cu80–Cu87 parted"}, {"state": "the saddle", "is": "a saddle", "energy_eV": -1.91, "lengths_Å": {"Cl100–Cu80": 2.09, "S97–O93": 2.04, "S97–Cl100": 3.96}, "angles_deg": {"S97–Cl100–Cu80": 102, "Cl100–S97–O93": 60}, "imaginary_wavenumber_per_cm": 282, "bonded_neighbours_Å": {"Cu80": "O72 1.85, Cl100 2.09, Cu90 2.66, Cu61 2.79, Cu81 2.82", "O93": "Cu85 1.86, Cu90 1.88, Cu81 1.88, S97 2.04", "S97": "O98 1.49, O93 2.04, Cl99 2.03", "Cl100": "Cu80 2.09"}, "bader_charges_e": {"Cu80": 0.52, "O93": -1.0, "S97": 1.57, "Cl100": -0.6, "sum over the atoms from the gas": -0.5}, "gap_eV": {"r²SCAN+rVV10": 0.36, "HSE06-D3(BJ)": 0.92}, "dipole_e_Å": 0.07, "other_bonds_since_the_reactants": "Cu61–Cu81 and Cu77–O98 formed, and Cu80–Cu87 parted"}, {"state": "the path's end", "is": "a minimum", "energy_eV": -2.94, "lengths_Å": {"Cl100–Cu80": 2.1, "S97–O93": 1.48, "S97–Cl100": 4.24}, "bonded_neighbours_Å": {"Cu80": "O72 1.85, Cl100 2.10, Cu90 2.48, Cu61 2.65, Cu81 2.72", "O93": "S97 1.48, Cu85 2.03", "S97": "O93 1.48, O98 1.50, Cl99 2.22", "Cl100": "Cu80 2.10, Cu90 2.44"}, "bader_charges_e": {"Cu80": 0.55, "O93": -1.29, "S97": 2.28, "Cl100": -0.53, "sum over the atoms from the gas": 0.08}, "gap_eV": {"r²SCAN+rVV10": 0.22, "HSE06-D3(BJ)": 0.85}, "dipole_e_Å": -0.12, "other_bonds_since_the_reactants": "Cu61–Cu81, Cu65–Cu85, Cu77–O98, Cu81–Cu85 and Cu90–Cl100 formed, and Cu80–Cu87, Cu81–O93 and Cu90–O93 parted"}]}, "structures": {"about": "Positions in Å of the reacting groups and the atoms that hold them, with the vacuum along +z. The minima and saddles are r²SCAN+rVV10's. The slab is periodic in its plane, so two bonded atoms may be printed a cell apart.", "the path's start": "Cu61 1.25 4.64 11.44; O72 2.72 5.59 12.04; Cu77 -0.70 0.45 13.94; Cu80 2.42 5.67 13.86; Cu81 1.29 2.64 13.76; Cu85 -1.84 2.86 13.71; Cu88 0.91 8.06 13.94; Cu90 -0.23 5.13 13.80; O93 -0.24 3.40 14.30; S97 -0.44 1.46 16.77; O98 -0.83 0.35 15.78; Cl99 1.60 1.69 16.64; Cl100 1.91 5.89 15.87", "the saddle": "Cu61 1.27 4.60 11.50; O72 2.72 5.59 12.08; Cu77 -0.97 0.51 13.92; Cu80 2.42 5.44 13.90; Cu81 1.35 2.85 13.60; Cu85 -1.88 2.91 13.56; Cu88 0.94 8.02 13.92; Cu90 -0.21 5.05 13.91; O93 -0.28 3.25 14.45; S97 -0.46 2.33 16.26; O98 -1.10 1.08 15.75; Cl99 1.52 1.92 16.46; Cl100 1.83 5.54 15.91", "the path's end": "Cu61 1.25 4.63 11.49; O72 2.75 5.61 12.02; Cu77 -0.86 0.46 13.85; Cu80 2.30 5.41 13.80; Cu81 1.03 3.01 13.64; Cu85 -1.50 3.03 13.61; Cu88 0.73 8.15 13.81; Cu90 -0.16 5.12 13.65; O93 -1.45 3.08 15.64; S97 -1.00 1.91 16.43; O98 -1.25 0.63 15.67; Cl99 1.19 2.02 16.13; Cl100 1.25 5.42 15.62"}, "notes_on_the_results": {"doubts": ["At the path's start S97–Cl100 parted already. No saddle was located for that, and one may lie higher.", "A lower electronic state turned up at the path's start, and was relaxed there. The path itself was followed in a higher one.", "Another proposed path, which might be lower, came to nothing in DFT. It reacted in another way first.", "In the path's end the slab's own bonds Cu81–O93 and Cu90–O93 have also parted, and its energy includes that rebuilding.", "In the path's start the gap has closed, or nearly, so electrons have probably moved in a way that this functional and cell describe poorly."]}, "run_times": ["search for a molecule's low forms with the learned potential OrbMol-v2 (4 atoms): 10 s on 8 vCPUs (AMD EPYC).", "search for the step's paths with the learned potential PET-MAD and D3(BJ) (100 atoms): 2,779 s on 16 vCPUs (AMD EPYC).", "r²SCAN+rVV10 relaxation, with the learned potential PET-MAD choosing the steps, 9 runs (96 to 100 atoms): 41 to 325 s each on 16 vCPUs (AMD EPYC, Intel Xeon).", "r²SCAN+rVV10 single point, with a search for lower electronic states, 12 runs (96 to 100 atoms): 81 to 920 s each on 16 vCPUs (AMD EPYC, Intel Xeon).", "r²SCAN+rVV10 relaxation of a molecule in the DFT code, with the learned potential PET-MAD choosing the steps (4 atoms): 15 s on 8 vCPUs (AMD EPYC).", "r²SCAN+rVV10 single point of a molecule in the DFT code, with a search for lower electronic states (4 atoms): 20 s on 8 vCPUs (AMD EPYC).", "r²SCAN+rVV10 search for saddles and their ends in the DFT code, with the learned potential PET-MAD choosing the steps, 3 runs (100 atoms): 1,794 to 3,087 s each on 16 vCPUs (AMD EPYC, Intel Xeon).", "search for the lowest product with the learned potential PET-MAD and D3(BJ) (100 atoms): 405 s on 16 vCPUs (Intel Xeon).", "rev-vdW-DF2 single point of a molecule in the DFT code, with a search for lower electronic states (4 atoms): 13 s on 8 vCPUs (AMD EPYC).", "RPBE single point of a molecule in the DFT code, with a search for lower electronic states (4 atoms): 8 s on 8 vCPUs (AMD EPYC).", "HSE06-D3(BJ) single point of a molecule in the DFT code, with a search for lower electronic states (4 atoms): 15 s on 8 vCPUs (AMD EPYC).", "rev-vdW-DF2 single point, with a search for lower electronic states, 2 runs (96 to 100 atoms): 70 to 112 s each on 16 vCPUs (AMD EPYC, Intel Xeon).", "RPBE single point, with a search for lower electronic states, 2 runs (96 to 100 atoms): 33 to 88 s each on 16 vCPUs (AMD EPYC, Intel Xeon).", "HSE06-D3(BJ) single point, with a search for lower electronic states (96 atoms): 18 s on one H200.", "rev-vdW-DF2 single points on 3 structures in the DFT code, with a search for lower electronic states (100 atoms): 336 s on 16 vCPUs (AMD EPYC).", "RPBE single points on 3 structures in the DFT code, with a search for lower electronic states (100 atoms): 509 s on 16 vCPUs (AMD EPYC).", "HSE06-D3(BJ) single points on 3 structures in the DFT code, with a search for lower electronic states (100 atoms): 79 s on one H100.", "r²SCAN+rVV10 force constants by finite differences in the DFT code, 5 runs (96 to 100 atoms): 296 to 2,702 s each on 16 vCPUs (AMD EPYC, Intel Xeon).", "r²SCAN+rVV10 force constants by finite differences in the DFT code (4 atoms): 59 s on 8 vCPUs (AMD EPYC).", "HSE06-D3(BJ) single point, with a search for lower electronic states (100 atoms): 33 s on one H100."]}